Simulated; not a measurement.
{"subject": "Segregation of Cu in place of Ni to the (110) twin boundary of NiSi (MnP type)", "series": ["Guests in place of Ni at the (110) twin boundary of NiSi (MnP type), in which the guest changes", "Cu in place of Ni at the grain boundaries of NiSi (MnP type), in which the boundary changes"], "method": "Plane-wave PAW r²SCAN, at a cutoff of 480 eV, with no spin–orbit coupling, zero-point energy or entropy. The periodic cell has 144 sites and one guest for every 0.68 nm² of the boundary, 8.3 Å from its images. Its size is fixed, and its second boundary, whose atoms are held, is 12.5 Å away. The learned potential PET-MAD proposed forms at the boundary from 42 starts. r²SCAN relaxed 5 of those forms, mostly the likeliest to be lowest. The perfect crystal, in a cell of 96 sites, was searched likewise. Throughout, the perfect crystal included, the guest replaces one Ni atom. It may prefer another sort of site, which isn't compared here. A guest beside a vacancy wasn't tried, and a large one may lie lower there. Relaxations ran to 0.015 eV/Å, looser than the program's default, on 6 k-points with a Gaussian smearing of 0.25 eV. Each energy is a single point on 36 k-points, at a smearing of 0.15 eV, with a search for lower electronic states, extrapolated to no smearing. In those the program solves a few k-points and interpolates to the rest, which isn't its default, and the search's trials take a coarser mesh. The other cells' meshes are about as dense. The other methods are such single points on r²SCAN's lowest structures, scaled to their own volume of NiSi: PBEsol (360 eV, lengths × 0.9978) and RPBE (360 eV, lengths × 1.0162). Neighbours are an element's atoms up to 1.25 times as far as its nearest. A segregation energy is a form's energy less that of the guest's lowest form in the perfect crystal, so a negative one means that the boundary binds it. Whether the guest would dissolve or precipitate isn't tested.", "known_errors": "In our tests on 6 cases in conducting compounds, twice the area moved the lowest segregation energy by 0.03 eV on average (3% of the mean size, and at most 0.05 eV), and the change in the work of separation by 0.02 eV on average (2% of the mean size, and at most 0.03 eV). Harder searches on other potentials found a form over 0.05 eV lower, in the bulk or at the boundary, in 1 of 20 random cases, and on the faces in 1 of 20. The wider cells were of NiAl, RuAl and TiN, the searches were in those, ZrN and TaN, and neither had a silicide or an antisite.", "lab_check": "Too few measurements could be compared to pass or fail our segregation energies in conducting compounds. Against the only one, a loosely measured free energy in NiAl, r²SCAN bound the guest too strongly, by 438% of the measured size.", "clean_boundary": {"method": "r²SCAN", "crystal": "MnP type", "disorientation_deg": 66.63, "energy_J_m2": 0.647, "excess_volume_A": -0.05, "work_of_separation_J_m2": 3.24, "roomiest_hole_radius_A": 1.94, "roomiest_hole_radius_in_the_bulk_A": 1.93, "repeat_in_coincidence_cells": 1, "found_by": "A search of 999 trials on interatomic potentials, ranked by the learned PET-MAD, varied the grains' slide, the boundary's number of atoms and its repeat, at the crystal's composition. r²SCAN relaxed the lowest candidates, and this is the lowest of those that ended soundly, or the simplest that ties with it."}, "in_the_perfect_crystal": [{"form": "in place of Ni", "r²SCAN": {"site_without_the_guest": {"neighbours": "6 Si at a mean 2.34 Å and 4 Ni at a mean 2.67 Å", "Voronoi_volume_A3": 11.5}, "guest_to_neighbours_A": {"Si": [2.32, 2.38, 2.38, 2.44, 2.44, 2.44], "Ni": [2.62, 2.65, 2.66, 2.66]}, "guest_Voronoi_volume_A3": 12.0, "largest_move_of_the_host_A": 0.07, "guest_Bader_charge_e": -0.25}}], "at_the_boundary": [{"form": "in place of Ni, 1.3 Å from the plane (the roomiest site)", "such_places_per_nm2": 5.88, "r²SCAN": {"site_without_the_guest": {"neighbours": "6 Si at a mean 2.39 Å and 5 Ni at a mean 2.69 Å", "Voronoi_volume_A3": 11.8}, "guest_to_neighbours_A": {"Si": [2.35, 2.36, 2.38, 2.42, 2.5, 2.8], "Ni": [2.59, 2.66, 2.69, 2.71, 2.71]}, "guest_Voronoi_volume_A3": 12.3, "largest_move_of_the_host_A": 0.11, "guest_Bader_charge_e": -0.13, "segregation_energy_eV": -0.27}}, {"form": "in place of Ni, 1.3 Å from the plane", "such_places_per_nm2": 5.88, "r²SCAN": {"site_without_the_guest": {"neighbours": "6 Si at a mean 2.38 Å and 5 Ni at a mean 2.66 Å", "Voronoi_volume_A3": 11.4}, "guest_to_neighbours_A": {"Si": [2.32, 2.36, 2.41, 2.43, 2.45, 2.67], "Ni": [2.6, 2.62, 2.64, 2.66, 2.68]}, "guest_Voronoi_volume_A3": 11.9, "largest_move_of_the_host_A": 0.06, "guest_Bader_charge_e": -0.17, "segregation_energy_eV": -0.12}}, {"form": "in place of Ni, 2.9 Å from the plane", "such_places_per_nm2": 5.88, "r²SCAN": {"site_without_the_guest": {"neighbours": "6 Si at a mean 2.34 Å and 5 Ni at a mean 2.79 Å", "Voronoi_volume_A3": 11.5}, "guest_to_neighbours_A": {"Si": [2.33, 2.35, 2.39, 2.41, 2.43, 2.46], "Ni": [2.59, 2.64, 2.66, 2.7]}, "guest_Voronoi_volume_A3": 12.0, "largest_move_of_the_host_A": 0.07, "guest_Bader_charge_e": -0.22, "segregation_energy_eV": -0.09}}, {"form": "in place of Ni, 2.7 Å from the plane", "such_places_per_nm2": 5.88, "r²SCAN": {"site_without_the_guest": {"neighbours": "6 Si at a mean 2.34 Å and 5 Ni at a mean 2.81 Å", "Voronoi_volume_A3": 11.6}, "guest_to_neighbours_A": {"Si": [2.3, 2.35, 2.4, 2.4, 2.46, 2.5], "Ni": [2.63, 2.66, 2.7, 2.73, 3.23]}, "guest_Voronoi_volume_A3": 12.2, "largest_move_of_the_host_A": 0.09, "guest_Bader_charge_e": -0.22, "segregation_energy_eV": -0.06}}, {"form": "in place of Ni, on the plane (the tightest site)", "such_places_per_nm2": 5.88, "r²SCAN": {"site_without_the_guest": {"neighbours": "6 Si at a mean 2.32 Å and 5 Ni at a mean 2.78 Å", "Voronoi_volume_A3": 11.2}, "guest_to_neighbours_A": {"Si": [2.33, 2.35, 2.39, 2.4, 2.42, 2.44], "Ni": [2.57, 2.63, 2.63, 2.74]}, "guest_Voronoi_volume_A3": 11.8, "largest_move_of_the_host_A": 0.09, "guest_Bader_charge_e": -0.3, "segregation_energy_eV": 0.02}}], "lowest_form": {"segregation_energy_eV": {"r²SCAN": -0.27, "PBEsol": -0.25, "RPBE": -0.26}, "agreement": "The methods agree on the sign. In r²SCAN, PBEsol and RPBE the boundary binds the guest. They span 0.02 eV, or 7% of the largest."}, "cohesion": {"method": "The cell is parted at a cut whose work is within 3% of the least that was found for the clean boundary, by 13 Å of vacuum, with a dipole correction, and relaxed. The change in the work of separation is the guest's energy on the faces less that in its lowest form at the boundary (Rice and Wang's measure), so a positive one strengthens it and a negative one embrittles it. This is ideal brittle parting, with no plasticity, and it matters only as far as the guest gathers there. r²SCAN relaxed 6 of the potential's forms on the faces.", "lab_check": "Too few measurements could be compared to pass or fail our changes to cohesion in conducting compounds. r²SCAN had the right sign for 0 of 2 guests that mechanical tests find to strengthen NiAl's boundaries, or for 2 of 2 with the guest left where the cut finds it. No other compound was checked.", "doubts": ["Some of these results are doubtful; see the notes after them."], "with_the_guest_in_its_lowest_form_on_or_just_under_either_face": {"form": "in place of Ni, 0.4 Å beneath the outermost plane of a face that ends in Ni and Si, though open to the vacuum", "r²SCAN": {"site_without_the_guest": {"neighbours": "4 Si at a mean 2.18 Å and 3 Ni at a mean 2.67 Å"}, "guest_to_neighbours_A": {"Si": [2.2, 2.23, 2.33, 2.4], "Ni": [2.52, 2.76, 2.98]}, "largest_move_of_the_host_A": 0.2, "guest_Bader_charge_e": -0.33, "change_in_work_function_eV": -0.05}, "at_this_coverage": {"r²SCAN": {"J_m2": -0.12, "percent_of_the_clean_work": -3.6}}}, "with_the_guest_left_where_that_cut_finds_it": "the same form", "notes_on_the_results": {"doubts": ["So its faces are metastable, and the value of a guest that disturbs them is unsure by up to about 0.3 eV."]}}, "structure": {"about": "The lowest form at the boundary, relaxed in r²SCAN, in Å, from the guest outwards. The boundary is normal to z.", "cell": [[5.569, 6.108, 0.0], [-5.569, 6.108, 0.0], [0.0, 0.0, 25.082]], "atoms": "Cu 0.00 0.00 0.00; Si -1.52 1.51 0.97; Si 1.31 1.73 -0.93; Si -0.63 -2.26 0.37; Si 2.23 -0.70 -0.63; Si -0.61 -0.41 -2.40; Ni -2.10 -0.76 1.31; Ni -0.02 0.05 2.66; Ni 0.68 -2.10 -1.54; Ni -2.08 1.01 -1.41; Ni 0.66 2.27 1.33; Si 1.35 -1.67 1.81; Si 2.11 0.78 2.30; Ni 0.02 1.82 -2.86; Si -3.37 -0.70 -0.61; Ni 3.45 -0.78 1.31; Si -1.51 -2.85 -1.95; Ni 3.51 1.03 -1.43; Si -0.65 3.87 0.34; Ni 2.75 -2.94 -0.02; Si -0.58 2.30 3.27; Ni -2.79 -2.94 0.00; Si -1.52 3.24 -1.95; Si -1.53 -1.41 3.56; Ni 0.67 -3.86 1.34; Ni -2.78 -1.15 -2.85; Si 2.21 1.10 -3.34; Ni 2.80 -1.15 -2.85; Si -3.46 0.76 2.32; Ni 0.69 3.99 -1.55; Ni 0.70 -0.31 -4.29; Si 4.10 1.44 0.92; Ni 0.71 -2.09 4.09; Si 1.25 -4.41 -0.92; Si 1.29 -2.57 -3.77; Ni -2.10 0.87 4.20; Si 1.27 0.14 4.61; Ni -2.74 2.92 2.65; Ni 2.81 2.95 2.64; Si -3.37 1.11 -3.33; Si 1.33 4.48 1.74; Si -0.59 -3.79 3.27; Si -1.51 -1.04 -4.77; Ni 0.02 -4.28 -2.88; Si 1.28 3.53 -3.77; Si -0.57 1.41 -5.14; Ni -2.08 2.80 -4.21; Ni 3.47 0.88 4.19; Si 5.00 -0.40 -2.33; Si 4.03 -1.41 3.57; Ni -2.08 -3.31 -4.21; Ni 0.71 4.02 4.06; Ni 0.01 1.86 5.50; Si 2.21 2.61 4.97; Ni 0.03 6.05 0.01; Ni 0.02 -2.44 -5.69; Ni -2.77 -1.27 5.53; Si -4.31 0.14 4.61; Ni -2.76 0.68 -5.64; Ni 2.80 -1.27 5.53; Si -0.59 -1.99 5.99; Ni 2.81 0.68 -5.64; Si 4.07 -1.04 -4.76; Si 2.21 -3.50 4.98; Ni -4.87 -0.32 -4.26; Si -1.50 0.44 6.43; Ni -0.04 -6.05 2.66; Si 1.31 -0.75 -6.57; Ni 0.02 3.67 -5.69; Ni 0.70 -0.29 6.87; Ni 0.01 -4.25 5.50; Si -0.56 -4.71 -5.14; Si 2.22 2.93 -6.13; Ni 0.70 1.51 -7.05; Si 2.22 -3.17 -6.13; Si -0.58 4.12 5.98; Ni -2.08 -1.47 -7.02; Si 4.07 0.44 6.42; Ni -2.09 2.70 6.92; Si -1.49 0.76 -7.58; Si 1.28 1.99 7.41; Si -4.27 -0.74 -6.57; Ni 3.49 -1.47 -7.02; Ni -2.09 -3.41 6.92; Si 2.22 -1.68 7.80; Ni -4.87 -0.29 6.86; Ni 0.70 -4.59 -7.05; Si -0.55 -2.88 -7.95; Ni 0.01 -0.65 -8.48; Si 1.28 -4.12 7.41; Si -0.55 3.23 -7.94; Ni 0.02 -2.40 8.29; Si 4.08 0.76 -7.58; Si -3.35 -1.68 7.80; Si -0.57 -0.14 8.78; Ni -2.77 0.59 8.34; Ni 2.80 0.59 8.34; Ni 0.02 3.71 8.29; Ni -2.75 2.49 -8.35; Ni 2.81 2.49 -8.35; Si 2.25 -1.33 -8.98; Si 1.31 1.05 -9.28; Si -1.48 2.29 9.22; Si -3.32 -1.33 -8.98; Ni 0.70 1.57 9.67; Ni -2.08 -1.56 9.70; Ni 0.01 5.45 -8.48; Si -1.49 -3.82 9.22; Si 5.00 -0.14 8.78; Ni -2.10 0.41 -9.91; Si -4.26 1.05 -9.28; Ni 0.75 -2.80 -9.88; Ni 3.49 -1.56 9.71; Ni 0.75 3.31 -9.88; Ni 3.47 0.41 -9.91; Si 1.29 -2.31 10.23; Si -1.40 2.59 -10.24; Ni 0.70 -4.54 9.67; Si 2.24 0.16 10.60; Si -0.60 -1.11 -10.80; Si -1.40 -3.52 -10.24; Si 1.29 3.80 10.23; Ni 0.03 -0.58 11.01; Si -3.33 0.16 10.60; Ni 0.05 1.11 -11.21; Ni -2.74 -1.94 -11.22; Ni -2.77 2.39 11.14; Ni 2.80 2.39 11.14; Ni 2.83 -1.94 -11.22; Si -0.54 1.72 11.63; Si -0.60 5.00 -10.80; Si 2.18 1.95 -11.63; Si -1.48 -2.00 11.94; Si -3.39 1.95 -11.63; Ni 0.05 -4.99 -11.21; Si 1.38 -0.46 -12.19; Ni 0.03 5.53 11.01; Si -0.54 -4.39 11.63; Ni -2.04 0.26 12.53; Si -1.48 4.11 11.94; Ni 0.69 -2.64 -12.52; Si -4.19 -0.46 -12.19; Ni 0.69 3.47 -12.52; Ni 3.53 0.26 12.53"}, "run_times": ["relaxations with the learned potential PET-MAD, which propose the guest's sites, 3 runs (96 to 144 atoms): 54 to 223 s each on 16 vCPUs (AMD EPYC, Intel Xeon).", "r²SCAN relaxation, 17 runs (96 to 144 atoms): 89 to 895 s each on 8 vCPUs (AMD EPYC, Intel Xeon).", "r²SCAN single point, with a search for lower electronic states, in the DFT code, 2 runs (96 atoms): 336 to 404 s each on 8 vCPUs (AMD EPYC).", "PBEsol stresses of the perfect crystal, for its lattice, in the DFT code (8 atoms): 54 s on 16 vCPUs (AMD EPYC).", "PBEsol single point, with a search for lower electronic states, in the DFT code, 2 runs (96 atoms): 165 to 228 s each on 8 vCPUs (AMD EPYC).", "RPBE stresses of the perfect crystal, for its lattice, in the DFT code (8 atoms): 49 s on 16 vCPUs (AMD EPYC).", "RPBE single point, with a search for lower electronic states, in the DFT code, 2 runs (96 atoms): 156 to 254 s each on 8 vCPUs (AMD EPYC).", "r²SCAN single point, with a search for lower electronic states, in the DFT code, 7 runs (144 atoms): 33 to 58 s each on one H200.", "PBEsol single point, with a search for lower electronic states, in the DFT code, 2 runs (144 atoms): 23 to 24 s each on one H100.", "RPBE single point, with a search for lower electronic states, in the DFT code, 3 runs (144 atoms): 23 to 25 s each on one H200.", "RPBE single point, with a search for lower electronic states, in the DFT code (144 atoms): 23 s on one H100.", "r²SCAN single point, with a search for lower electronic states, in the DFT code (144 atoms): 649 s on 16 vCPUs (AMD EPYC).", "r²SCAN single point, with a search for lower electronic states, in the DFT code (144 atoms): 54 s on one H100.", "PBEsol single point, with a search for lower electronic states, in the DFT code, 2 runs (144 atoms): 25 s each on one H200."]}